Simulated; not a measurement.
{"formula": "Ba3Gd2P4S16", "space_group": "Pbcn", "property": "relaxed structure and ground state", "method": {"name": "revPBE+D3", "program": "dft", "in_general": "The crystal is relaxed with density functional theory in a plane-wave PAW code, using revPBE+D3, with spin. That is revPBE, a GGA functional, with the D3(BJ) correction for dispersion forces. DFT starts from a learned potential's guess (PET-MAD or PET-OMat) where that lies near the starting structure, and from the starting structure too where the guess goes far. A few collinear magnetic orders are tried wherever a moment survives, and the relaxation keeps the starting symmetry unless such an order lowers it. All this is at 0 K, for perfectly ordered crystals, without zero-point energy, spin–orbit coupling or a Hubbard U."}, "values": {"volume_Å3_per_atom": 23.95, "density_g_per_cm3": 3.78, "formation_energy_eV_per_atom": -1.271, "band_gap_eV": 1.58, "least_direct_gap_eV": 1.58, "magnetic_order": "antiferromagnetic", "net_spin_moment_μB_per_formula_unit": 0.0, "largest_atomic_spin_moment_μB": 6.89}, "structure": {"cell": {"a": 18.87, "b": 10.153, "c": 12.499}, "sites": [["Ba", "4c", 0, 0.1203, 0.25], ["Ba", "8d", 0.2286, 0.2145, 0.6163], ["Gd", "8d", 0.0744, 0.3704, 0.8882], ["P", "8d", 0.1034, 0.4954, 0.1399], ["P", "8d", 0.1305, 0.0554, 0.9544], ["S", "8d", 0.0146, 0.3863, 0.1005], ["S", "8d", 0.0295, 0.1152, 0.9162], ["S", "8d", 0.0698, 0.3147, 0.6676], ["S", "8d", 0.1459, 0.0652, 0.1187], ["S", "8d", 0.1494, 0.1275, 0.3973], ["S", "8d", 0.1536, 0.4313, 0.2721], ["S", "8d", 0.1717, 0.4941, 0.5139], ["S", "8d", 0.1946, 0.2017, 0.8885]], "relaxed_in": "revPBE+D3", "starting_structure": "a measured one from the Crystallography Open Database", "before_relaxation": {"space_group": "Pbcn", "cell": {"a": 19.127, "b": 10.28, "c": 12.648}, "sites": [["Ba", "4c", 0, 0.1196, 0.25], ["Ba", "8d", 0.2279, 0.2108, 0.6111], ["Gd", "8d", 0.0737, 0.3714, 0.8871], ["P", "8d", 0.1032, 0.4957, 0.1396], ["P", "8d", 0.131, 0.0597, 0.9517], ["S", "8d", 0.0167, 0.3871, 0.1005], ["S", "8d", 0.032, 0.1165, 0.9139], ["S", "8d", 0.0699, 0.3188, 0.6674], ["S", "8d", 0.1464, 0.0685, 0.1126], ["S", "8d", 0.1505, 0.1185, 0.3946], ["S", "8d", 0.1529, 0.4325, 0.2688], ["S", "8d", 0.1688, 0.4931, 0.5148], ["S", "8d", 0.193, 0.205, 0.8859]]}}, "measured": ["The calculation began from the structure of COD 4000672 (Klawitter et al., Chemistry of Materials, 2005, doi:10.1021/cm051860n)."], "notes_on_the_results": {"notes": ["Relaxed Ba₃Gd₂P₄S₁₆: space group Pbcn, 100 atoms in the primitive cell, 23.95 Å³ per atom, 3.78 g/cm³", "Neighbours: Ba1 has 8 S at 3.22 to 3.37 Å. Ba2 has 9 S at 3.19 to 3.46 Å. Gd has 8 S at 2.75 to 2.99 Å. P1 and P2 have 4 S at 2.01 to 2.08 Å. S1 and S3 have 1 P at 2.06 to 2.07 Å, 2 Gd at 2.82 to 2.99 Å and 1 Ba at 3.23 to 3.30 Å. S2 and S6 have 1 P at 2.01 to 2.06 Å, 1 Gd at 2.75 to 2.90 Å and 1 Ba at 3.22 to 3.31 Å. S4 has 1 P at 2.08 Å and 3 Ba (1 at 3.24, 1 at 3.25 and 1 at 3.26 Å). S5 has 1 P at 2.02 Å and 2 Ba at 3.24 and 3.37 Å. S7 and S8 have 1 P at 2.04 to 2.08 Å, 1 Gd at 2.78 to 2.84 Å and 2 Ba at 3.19 to 3.46 Å. The shortest Ba–P distance is 3.79 Å.", "Formation energy: −1.271 eV per atom, from bcc Ba (space group Im-3m), hcp Gd (space group P6_3/mmc, antiferromagnetic in revPBE+D3, unlike the real metal), black P (space group Cmce; measured enthalpies usually start from red P or else from white P, which lies higher) and orthorhombic S₈ (space group Fddd).", "Magnetism: undecided, since the lowest states are too close to rank with confidence. One has a net moment of 3.5 μB per formula unit, and the results here are for another, which is antiferromagnetic, with no net moment. Spins are parallel out to 4.45 Å, and opposed in all of the Gd–Gd pairs at 4.76 Å and in all at 6.78 Å. The spins form (010) layers 2.4 to 2.6 Å apart, two up and two down. The moments within atomic spheres, whose radii are about 0.4 of each atom's shortest bond and so grow with it, are Gd ±6.89 μB. A doubled cell would be over our limit of 160 atoms, so spins that are one cell apart were parallel in every start.", "This is the lowest state found from 25 collinear starts. On the structure relaxed from parallel spins, rougher runs with fewer k-points give the states these energies in meV per Gd, by the share of Gd–Gd pairs that are opposed: this order (none at 4.45 Å, all at 4.76 Å and all at 8.35 Å), −0.5; none at 4.45 Å, all at 4.76 Å and none at 8.35 Å, −0.5; half at 4.45 Å, all at 4.76 Å and half at 8.35 Å, −0.4; 1/4 at 4.45 Å, 3/4 at 4.76 Å and 3/4 at 8.35 Å, −0.4; all at 4.45 Å, all at 4.76 Å and all at 8.35 Å, −0.3; parallel, 0. With the full k-points, and relaxed only where that promised a gain, this state lies 0.5 meV per Gd below parallel spins. Relaxing this order promised next to no gain, so its structure is the one to which the parallel start relaxed. In the rougher runs, an opposed order at −0.3 meV per Gd has a gap in revPBE+D3 that is 0.05 eV wider than parallel spins'. The list leaves out further states, from −0.4 up.", "Band gap (revPBE+D3): 1.58 eV, direct, at Γ. The conduction bands are as low at the zone-boundary point k = (0, 0.5, 0), to within 0.01 eV. Here k is in the reciprocal axes of the conventional cell."]}, "run_times": {"this_calculation": ["The learned potential PET-OMat, first guess at the structure, which DFT may not use (100 atoms): 11 s on 4 vCPUs (AMD EPYC).", "revPBE+D3 single point, 29 runs (100 atoms, spin-polarised): from 29 s (4 k-points, light settings) to 8.8 min (16 k-points) on 16 vCPUs, summing to 49 min.", "revPBE+D3 relaxation (100 atoms, 4 k-points, spin-polarised, 7 steps): 3.9 min on 16 vCPUs (Intel Xeon).", "revPBE+D3 single point with band energies, 2 runs (100 atoms, 16 k-points, spin-polarised): 5.9 min (bands at 19 k-points) and 7.3 min (bands at 9 k-points) on 16 vCPUs (Intel Xeon).", "s-dftd3, D3 dispersion energies at several volumes (100 atoms): 1 s on 4 vCPUs (AMD EPYC).", "Together these used 18 vCPU-hours."]}}